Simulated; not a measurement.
{"formula": "Ba2CeCdSe5", "space_group": "Cmc2_1", "property": "orbital make-up of the electronic states", "method": {"name": "r²SCAN+rVV10, with Löwdin's projections of the states", "program": "our DFT code", "known_error": "In our tests on 61 crystals, our DFT code and VASP agreed within 0.05 eV on a centre and 1 point on a share nine times in ten, but another choice of orbitals often changes a share by 10 to 60% of itself, and typically moves a centre by 0.1 eV, or by 0.3 for an early metal's d and 0.7 for a metal's p."}, "notes": ["Our DFT code projects the states on free atoms' orbitals, made orthogonal by Löwdin's method, and our own script averages over energy, so counts and shares are approximate.", "A shell's centre is the mean energy of the middle 80% of its filled states, over all its element's atoms, and its marks are the means around their 10% and 90% points. Its count includes its share of the bonds, so a formally empty shell has one too.", "In our tests against measurement (in arXiv:1505.05245 and arXiv:2007.11150), r²SCAN put the d states of Zn and Cd 1.6 to 3.2 eV too high.", "Energies are from the valence-band top, and states are counted down to −12 eV, or −17 for Ba 5p, Ce 5d, Cd 4d and Se 4p. A shell may have gaps between its marks, so its centre is a mean and needn't be a level. Weight in a distant band can pull a mark far out, and the centre too.", "The shares of the highest filled and the lowest empty state are means over any states that are degenerate with them. Those within 0.3 eV can differ, since a flatter band nearby can outweigh that state.", "The rest of the states lies in shells that aren't named, such as most elements' outer s, or in no orbital, as between the atoms. Most metals' empty p shells aren't projected on, so their neighbours' counts and shares take in part of that weight.", "The empty d shell of Ba is projected on for the shares, and not for the counts.", "The d shells of Ba and Ce are wide enough to take in part of the neighbours' states, so their weight in the filled states can be too high.", "These states are calculated without spin–orbit coupling, which would split Ba 5p, Ce 4f and Se 4p.", "The remaining notes are on the crystal's structure and ground state.", "r²SCAN leaves the 4f electron of trivalent Ce at the Fermi level, which can make an insulator a metal. A partly filled 4f shell has several states in r²SCAN, and a calculation can end in one that is up to 0.1 eV per atom above the lowest."], "caution": "The crystal's structure or ground state is in some doubt; see the notes after the results.", "values": {"filled_shells": {"Ba 5p": {"electrons_per_atom": 6.0, "centre_eV": -12.13, "lower_mark_eV": -12.7, "upper_mark_eV": -11.1}, "Ce 5d": {"electrons_per_atom": 2.2, "centre_eV": null, "lower_mark_eV": null, "upper_mark_eV": -1.1}, "Ce 4f": {"electrons_per_atom": 1.0, "centre_eV": -0.79, "lower_mark_eV": -1.7, "upper_mark_eV": -0.3}, "Cd 4d": {"electrons_per_atom": 10.0, "centre_eV": -7.73, "lower_mark_eV": -7.9, "upper_mark_eV": -7.6}, "Se 4p": {"electrons_per_atom": 5.0, "centre_eV": -1.47, "lower_mark_eV": -2.9, "upper_mark_eV": -0.4}}, "shares_within_0.3_eV_of_the_valence_band_top_percent": {"Se 4p": 81, "Ce 4f": 9, "Ba 5d": 4, "Cd 4d": 1, "Ce 5d": 1, "the rest": 3}, "shares_within_0.3_eV_of_the_conduction_band_bottom_percent": {"Ce 4f": 97, "Se 4p": 2, "Ce 5d": 1, "Ba 5d": 1}, "shares_of_the_highest_filled_state_percent": {"Se 4p": 81, "Ce 4f": 9, "Ba 5d": 5, "Cd 4d": 2, "the rest": 2}, "shares_of_the_lowest_empty_state_percent": {"Ce 4f": 99, "Se 4p": 1}}, "structure": {"cell": {"a": 4.369, "b": 18.567, "c": 13.258}, "sites": [["Ba", "4a", 0, 0.1105, 0], ["Ba", "4a", 0, 0.1263, 0.3735], ["Ce", "4a", 0, 0.2073, 0.6723], ["Cd", "4a", 0, 0.4533, 0.2388], ["Se", "4a", 0, 0.0552, 0.6293], ["Se", "4a", 0, 0.2885, 0.0313], ["Se", "4a", 0, 0.307, 0.3167], ["Se", "4a", 0, 0.3569, 0.6835], ["Se", "4a", 0, 0.496, 0.9182]], "relaxed_in": "r²SCAN+rVV10", "starting_structure": "a calculated one from the Alexandria database"}, "ground_state": {"method": "r²SCAN+rVV10", "program": "our DFT code", "energy_above_hull_meV_per_atom": 7, "magnetic_order": "none"}, "notes_on_the_results": {"notes": ["Part of Ce 5d lies far down, among the s bands, which pull its lower mark down to −11.6 eV, and can pull its centre too, which comes out at −3.03 eV, so neither is given as a value.", "The highest energy at which Ba 5p holds most of the states is −11.94 eV, with no empty range between that and the next filled states.", "The remaining notes are on the crystal's structure and ground state.", "At its size, the gap in r²SCAN+rVV10 is typically 20 to 40% too narrow, by our tests, and can be under half the real one.", "Its Ce comes out tetravalent, with no moment, which is doubtful in a compound without N, O, F or Cl: in our tests Ce was trivalent in all 30 such compounds that had a gap and a measured structure, though most of their formulas ask for that. So the real crystal, if it exists, may have moments on Ce, and then a narrower gap or none, whatever the method's usual error."]}, "run_times": {"this_property": ["Our DFT code, r²SCAN+rVV10 single point with density of states, 2 runs (18 atoms, 147 k-points, 845-point k-mesh for the density of states): 3.4 to 6.3 min each on 16 vCPUs (Intel Xeon).", "Of these, the runs added for the analysis of the shells (methods run: r²SCAN+rVV10) used 1.7 vCPU-hours.", "Of these, the runs added for the analysis of the band edges (methods run: r²SCAN+rVV10) used 54 vCPU-minutes.", "A calculation may also rest on runs that weren't added for it."]}}